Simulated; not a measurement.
{"formula": "SrZnGe2", "space_group": "Cmcm", "property": "Bader charges", "method": {"name": "r²SCAN, with Bader's analysis of the density", "program": "our DFT code", "known_error": "In our tests on over 100 crystals, our DFT code's and VASP's mean charges of an element differed by 0.01 e in the median, and by about 0.3 e at most, in perchlorates, where our DFT code's match a calculation with all the electrons."}, "notes": ["Sites are numbered by element in the order of the structure's list, and are given only where an element's atoms differ by 0.05 e or more.", "A Bader charge is not an oxidation state: in a salt it's usually smaller, and in an alloy it also counts how the atoms share the space.", "Our own script averages the atoms' charges, and gives any maximum of the density on a bond between two like atoms of a non-metal or metalloid to those atoms.", "Electrons between the atoms, as in an electride, count as an atom's unless the density has a maximum there."], "structure": {"cell": {"a": 4.663, "b": 17.783, "c": 4.262}, "sites": [["Sr", "4c", 0, 0.1034, 0.25], ["Zn", "4c", 0, 0.3241, 0.25], ["Ge", "4c", 0, 0.4623, 0.25], ["Ge", "4c", 0, 0.7524, 0.25]], "relaxed_in": "r²SCAN", "starting_structure": "a calculated one from the Alexandria database"}, "values": {"mean_charges_e": {"Sr": 1.38, "Zn": 0.03, "Ge": -0.71}, "charges_of_unlike_sites_e": {"Ge1": -0.84, "Ge2": -0.58}, "mean_basin_volumes_Å3": {"Sr": 19.6, "Zn": 16.7, "Ge": 26.1}}, "ground_state": {"method": "r²SCAN", "program": "our DFT code", "energy_above_hull_meV_per_atom": 20, "magnetic_order": "none"}, "run_times": {"this_property": ["Our DFT code, r²SCAN single point with Bader charges (8 atoms, 512 k-points): 36 s on 4 vCPUs (AMD EPYC)."]}}